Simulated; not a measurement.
{"formula": "Ba2ZnFe2F14", "space_group": "Pc", "property": "effective masses", "method": {"name": "r²SCAN+U without spin–orbit coupling or phonons, as the bare bands' conductivity masses, averaged over each edge's carriers at 300 K", "program": "The DFT code and BoltzTraP2 26.3.1"}, "notes": ["A carrier's mass is the harmonic mean over directions.", "The distance to the next band is the least at one k-point, among the states within 0.1 eV of the edge.", "A density-of-states mass is that of one band with both spins which would hold as many carriers.", "The moments are held in their order, which a real crystal may have lost at 300 K. Another order, even of nearly the same energy, can halve or double a heavy mass.", "Values are capped at 50 mₑ. A heavier mass is only rough, and the interpolation's noise can make it far too light.", "These masses can depend strongly on the U, and with the same U two codes differed by a quarter in one of our tests. Real carriers in such a crystal may hop as small polarons, which are left out.", "The remaining notes are on the crystal's structure and ground state.", "In our tests on five chlorides and bromides, the gap in r²SCAN with a U was up to 1.5 eV too narrow. We have tested no fluoride, whose gap may be several eV too narrow.", "r²SCAN+U can choose the wrong magnetic order, or give one to a crystal that really has none."], "caution": "Some of these results are doubtful; see the notes after them.", "values": {"electron_mass_mₑ": 26, "electron_masses_by_direction_mₑ": {"normal to the bc plane": 13, "along c": "over 50", "along b": "over 50"}, "electron_density_of_states_mass_mₑ": 8.5, "effective_density_of_conduction_states_at_300_K_per_cm3": 6.2e+20, "conduction_bottom_at": "Γ", "distance_to_the_next_conduction_band_of_its_spin_eV": 0.0, "distance_to_the_conduction_bottom_of_the_other_spin_eV": 1.77, "hole_mass_mₑ": 20, "hole_masses_by_direction_mₑ": {"at 3° from a": 12, "along b": 24, "at 3° from the normal to the ab plane": 45}, "hole_density_of_states_mass_mₑ": 9.6, "effective_density_of_valence_states_at_300_K_per_cm3": 7.5e+20, "valence_top_at": "Γ", "distance_to_the_next_valence_band_of_its_spin_eV": 0.0, "distance_to_the_valence_top_of_the_other_spin_eV": 0.55}, "structure": {"cell": {"a": 5.643, "b": 9.884, "c": 9.358, "beta": 94.07}, "sites": [["Ba", "2a", 0, 0.0416, 0], ["Ba", "2a", 0.5025, 0.4599, 0.0025], ["Zn", "2a", 0.0514, 0.3568, 0.6964], ["Fe", "2a", 0.5428, 0.1292, 0.6955], ["Fe", "2a", 0.9343, 0.346, 0.3087], ["F", "2a", 0.0248, 0.4339, 0.5004], ["F", "2a", 0.087, 0.1877, 0.3654], ["F", "2a", 0.1391, 0.2911, 0.8898], ["F", "2a", 0.2124, 0.4632, 0.2521], ["F", "2a", 0.2541, 0.0552, 0.7454], ["F", "2a", 0.3178, 0.2253, 0.0786], ["F", "2a", 0.3833, 0.2917, 0.6436], ["F", "2a", 0.4931, 0.0613, 0.5227], ["F", "2a", 0.6179, 0.1975, 0.8672], ["F", "2a", 0.6372, 0.3175, 0.378], ["F", "2a", 0.7253, 0.0185, 0.246], ["F", "2a", 0.7734, 0.4658, 0.7543], ["F", "2a", 0.8395, 0.2919, 0.1196], ["F", "2a", 0.8486, 0.2034, 0.6361]], "relaxed_in": "r²SCAN+U (U = 2.5 eV on Fe)", "starting_structure": "a calculated one from the Materials Project"}, "ground_state": {"method": "r²SCAN+U", "program": "dft", "energy_above_hull_meV_per_atom": 57, "magnetic_order": "ferrimagnetic", "kind_of_order_is_decided_in_this_method": false}, "notes_on_the_results": {"notes": ["Electrons, whose edge lies at Γ: 12.7 mₑ normal to the bc plane, 54 along c and 59 along b, with a harmonic mean of 26.3. Their density-of-states mass, that of one band with both spins which would hold as many carriers as all their valleys do, is 8.46 mₑ. At the edge's own wavevector, the next band of its spin lies 0.05 eV higher. Among the states within 0.1 eV of the edge, that vertical distance falls to zero. The other spin's edge lies about 1.77 eV higher.", "Two bands of one spin meet at the valence top, to within 5 meV.", "The gap of these bands, 0.54 eV, is well under HSE06's, 1.79, but HSE06 can overstate the gaps of such compounds, so either may be the nearer.", "The real crystal may be a metal, without these band edges.", "The remaining notes are on the crystal's structure and ground state.", "The magnetic order is undecided, since the lowest states are too close to rank with confidence."], "on_the_method": {"known_error": "We have no test on magnets or on bands as narrow as its electrons' and holes', whose masses depend strongly on the functional and the U, and whose real carriers often hop as small polarons."}}, "run_times": {"this_property": ["r²SCAN+U single point with band energies, 6 runs (38 atoms, 84 k-points, spin-polarised): from 4.8 min (bands at 92 k-points) to 6.9 min (bands at 160 k-points) on 16 vCPUs (Intel Xeon), summing to 35 min.", "BoltzTraP2, band interpolation and Boltzmann transport (38 atoms, 10 bands, 106 irreducible k-points): 6 s on 4 vCPUs (Intel Xeon).", "Together these used 9.3 vCPU-hours."]}}